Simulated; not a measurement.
{"formula": "Ag2Cr2AsS6", "space_group": "C2/m", "property": "band gap and magnetic moments under pressure", "method": {"name": "r²SCAN, from cells of slightly less and more volume with the shape and atoms relaxed, at 0 K", "program": "dft", "known_error": "In our tests of r²SCAN on nine mostly stiff crystals without moments, the gap's dE/d ln V was on average 1.0 eV from the measured one and its dE/dP 7 meV per GPa, though a soft crystal's error per GPa can be many times that, and those tests say nothing of a magnet's slopes."}, "notes": ["The remaining notes are on the crystal's structure and ground state.", "r²SCAN can choose the wrong magnetic order, or give one to a crystal that really has none."], "caution": "Some of these results are doubtful; see the notes after them.", "structure": {"cell": {"a": 6.128, "b": 10.544, "c": 6.986, "beta": 92.98}, "sites": [["Ag", "4g", 0, 0.1484, 0], ["Cr", "4h", 0, 0.3384, 0.5], ["As", "2c", 0, 0, 0.5], ["S", "4i", 0.3484, 0, 0.6888], ["S", "8j", 0.1605, 0.1715, 0.3155]], "relaxed_in": "r²SCAN", "starting_structure": "a calculated one from the Alexandria database"}, "values": {"gap_slope_with_pressure_meV_per_GPa": null, "gap_slope_with_log_volume_eV": null, "least_direct_gap_slope_with_log_volume_eV": null, "log_moment_slope_with_log_volume": null, "hydrostatic_bulk_modulus_GPa": null}, "ground_state": {"method": "r²SCAN", "program": "dft", "energy_above_hull_meV_per_atom": 38, "band_gap_eV": 0.69, "magnetic_order": "antiferromagnetic"}, "notes_on_the_results": {"notes": ["Under pressure the cell has a strain that costs next to nothing, so no slope is given.", "Its elastic constants didn't settle whether the structure is mechanically stable, and these results are for it with its symmetry kept.", "The remaining notes are on the crystal's structure and ground state.", "Without a U, the gap in r²SCAN of a compound with moments on an open d shell can be several times too narrow."]}, "run_times": {"this_property": ["r²SCAN relaxation in a fixed cell, 5 runs (22 atoms, 96 k-points, spin-polarised): from 43 s (3 steps) to 2.2 min (4 steps) on 16 vCPUs (AMD EPYC), summing to 6.1 min."]}}